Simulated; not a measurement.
{"formula": "MnWO4", "space_group": "P2/c", "property": "the phonon spectrum, its stability, and the vibrational entropy and zero-point energy", "method": {"name": "harmonic phonons, starting from the crystal as relaxed in r²SCAN+U (U = 1.7 eV on Mn and 3 eV on W)", "program": "dft", "settings": {"functional": "r2SCAN+U"}, "run_in": "r²SCAN+U", "as_run": ["The LO–TO splitting is from Born charges and ε∞ found by perturbation theory with PBEsol+U, on the crystal as relaxed in that, with a U of 3.9 eV on Mn and 6.2 eV on W."], "by_quantity": ["standard entropy: r²SCAN+U, harmonic, at 298 K", "heat capacity: r²SCAN+U, harmonic, at constant volume, at 298 K", "highest phonon at Γ without LO–TO splitting: r²SCAN+U, harmonic"], "in_general": "Force constants come from frozen waves, after relaxing the crystal again if the functional is another, and the LO–TO splitting from Born charges. Anharmonicity is left out, so a structure that heat keeps stable can have imaginary modes. Soft modes depend strongly on the cell, and therefore on the functional. Nine in ten simple crystals' entropies lie within 6% of measured ones (76 tests; CRC Handbook; Robie and Hemingway, 1995). The DFT code gives the forces and Born charges. Our own scripts find the force constants and frequencies at the calculated wavevectors. phonopy interpolates between them, and the scripts sum over its modes."}, "notes": ["Dispersion: every mode's frequency in cm⁻¹ along three lines from Γ, in the reciprocal axes of the conventional cell, up to the wave that doubles the primitive cell. A point with * is interpolated. At ζ = 0 the modes have the field of a long wave along that line. On a superlattice under 10 Å across, a low mode with * can be off by half or more, as one was in HfVGe."], "structure": {"cell": {"a": 4.824, "b": 5.771, "c": 5, "beta": 91.1}, "sites": [["Mn", "2e", 0, 0.1816, 0.25], ["W", "2f", 0.5, 0.6799, 0.25], ["O", "4g", 0.2483, 0.1263, 0.6048], ["O", "4g", 0.2898, 0.3969, 0.0578]], "relaxed_in": "r²SCAN+U (U = 1.7 eV on Mn and 3 eV on W)", "starting_structure": "a measured one from the Crystallography Open Database"}, "values": {"has_no_imaginary_phonon_by_r²SCAN+U": true, "lowest_optical_phonon_at_Γ_(negative_if_imaginary)_by_r²SCAN+U_in_cm⁻¹": 90, "highest_phonon_at_Γ_without_the_LO_shift_by_r²SCAN+U_in_cm⁻¹": 872, "lowest_phonon_among_the_waves_that_double_the_cell_(negative_if_imaginary)_by_r²SCAN+U_in_cm⁻¹": 47, "most_imaginary_phonon_(negative_or_0_if_there_is_none)_by_r²SCAN+U_in_cm⁻¹": 0, "top_of_the_phonon_spectrum_by_r²SCAN+U_in_cm⁻¹": 883, "mean_phonon_frequency_by_r²SCAN+U_in_cm⁻¹": 375, "ratio_of_the_lowest_phonon_gap's_upper_edge_to_its_lower_(1_if_there_is_no_gap)_by_r²SCAN+U": 1, "zero-point_energy_by_r²SCAN+U_in_meV_per_atom": 69.8, "vibrational_entropy_at_298_K_by_r²SCAN+U_in_J/(K·mol_of_atoms)": 19.4, "harmonic_heat_capacity_at_298_K_by_r²SCAN+U_in_J/(K·mol_of_atoms)": 18.7}, "notes_on_the_results": {"notes": ["Harmonic phonons with r²SCAN+U, by frozen waves at 8 distinct wavevectors, interpolated by phonopy from a superlattice that is at least 9 Å across. The LO–TO splitting is from Born charges and ε∞ found by perturbation theory with PBEsol+U, on the crystal as relaxed in that, with a U of 3.9 eV on Mn and 6.2 eV on W.", "Stability: no mode is imaginary at the wavevectors that were calculated, and the interpolation finds none between them, though it can miss a weak instability to a uniform strain.", "At Γ the optical modes are at 90, 131, 150, 164, 169, 172, 182, 197, 209, 242, 265, 270, 279, 285, 297, 311, 332, 341, 361, 401, 418, 444, 488, 506, 544, 547, 657, 662, 694, 755, 766, 850 and 872 cm⁻¹. That is without the field of a longitudinal wave, with which the highest is 882 cm⁻¹. The whole spectrum's top is 883 cm⁻¹.", "On the zone's boundary, where a wave doubles the cell, the lowest mode at each point is 47 cm⁻¹ at q = (0, 1/2, 0), 71 cm⁻¹ at q = (1/2, 0, 0), 73 cm⁻¹ at q = (1/2, 1/2, 0), 86 cm⁻¹ at q = (1/2, 0, 1/2), 87 cm⁻¹ at q = (0, 0, 1/2), 88 cm⁻¹ at q = (0, 1/2, 1/2) and 90 cm⁻¹ at q = (1/2, 1/2, 1/2). The softest has 71% of its kinetic energy on W and 20% on Mn, and moves the atoms mostly along a. Here q is in the reciprocal axes of the conventional cell.", "The spectrum has no gap wider than 6 cm⁻¹.", "The mean frequency is 375 cm⁻¹. By element it is 189 for Mn, 194 for W and 467 for O. At 298 K the root-mean-square displacement along one axis, averaged over all directions, is 0.083 Å for Mn, 0.066 Å for W and 0.085 Å for O. On a superlattice under 10 Å across they may be off by 5% or more, since it has few of the long waves on which they rest.", "The zero-point energy is 69.8 meV per atom, and the vibrational free energy, with it, is 43 meV per atom at 298 K, −43 at 600 K and −211 at 1000 K. At 298 K the entropy is 19.4 and the heat capacity at constant volume 18.7 J/(K·mol of atoms), which is 75% of 3R. These leave out anharmonicity, thermal expansion and the spins' part.", "Along (ζ, 0, 0), ζ = 0: 0 (×3), 90, 131, 159, 164, 169, 172, 182, 209, 219, 244, 264, 279, 281, 297, 311, 316, 332, 341, 361, 401, 418, 461, 488, 506, 544, 566, 657, 662, 694, 766, 850, 861, 872; ζ = 1/4*: 33, 51, 85, 95, 133, 151, 171, 175, 181, 197, 198, 212, 243, 261, 267, 279, 286, 294, 299, 335, 346, 378, 403, 420, 453, 465, 509, 546, 582, 659, 671, 686, 755, 855, 857, 874; ζ = 1/2: 71, 75, 85, 127, 139, 143, 178, 181, 182, 190, 213, 216, 232, 248, 252, 271, 277, 279, 315, 322, 350, 390, 407, 420, 444, 447, 511, 549, 599, 660, 675, 678, 747, 854, 858, 876.", "Along (0, ζ, 0), ζ = 0: 0 (×3), 90, 131, 150, 164, 169, 182, 196, 197, 209, 242, 264, 270, 279, 285, 297, 314, 332, 361, 372, 401, 435, 444, 506, 524, 544, 547, 662, 694, 739, 755, 766, 872, 882; ζ = 1/4*: 28, 43, 70, 84, 138, 142, 165, 173, 187, 189, 198, 208, 247, 266, 266, 282, 293, 293, 299, 354, 356, 382, 397, 430, 435, 500, 519, 547, 550, 664, 697, 739, 753, 763, 870, 882; ζ = 1/2: 47, 66, 75, 107, 126, 162, 162, 171, 173, 181, 203, 211, 253, 258, 273, 274, 288, 292, 331, 332, 372, 388, 396, 423, 427, 494, 514, 549, 552, 665, 699, 740, 752, 761, 869, 883.", "Along (0, 0, ζ), ζ = 0: 0 (×3), 90, 131, 151, 164, 169, 172, 182, 198, 209, 250, 264, 279, 284, 297, 311, 332, 341, 361, 362, 401, 418, 445, 488, 506, 544, 657, 662, 682, 694, 766, 809, 850, 872; ζ = 1/4*: 52, 53, 91, 112, 130, 136, 149, 175, 180, 184, 210, 215, 244, 262, 263, 265, 290, 318, 330, 339, 357, 364, 400, 416, 445, 474, 516, 542, 653, 669, 675, 698, 775, 805, 853, 869; ζ = 1/2: 87 (×2), 108 (×2), 130 (×2), 175 (×2), 186 (×2), 221 (×2), 230 (×2), 254 (×2), 304 (×2), 337 (×2), 354 (×2), 408 (×2), 453 (×2), 532 (×2), 656 (×2), 692 (×2), 793 (×2), 862 (×2)."]}, "run_times": {"this_calculation": ["r²SCAN+U single point, 85 runs (spin-polarised): from 26 s (24 atoms, 64 k-points) to 6.3 min (48 atoms, 32 k-points) on 16 vCPUs, summing to 2.8 h.", "PBEsol+U single point (24 atoms, 36 k-points, spin-polarised): 20 s on 4 vCPUs (Intel Xeon).", "PBEsol+U single point (24 atoms, 144 k-points, spin-polarised): 25 s on 16 vCPUs (AMD EPYC).", "PBEsol+U relaxation (24 atoms, 36 k-points, spin-polarised, 8 steps): 78 s on 16 vCPUs (Intel Xeon).", "PBEsol+U single point with band energies, 3 runs (24 atoms, 144 k-points, spin-polarised): from 19 s (bands at 35 k-points) to 36 s (bands at 94 k-points) on 16 vCPUs, summing to 75 s.", "PBEsol+U DFPT permittivity and Born charges with their ground state (24 atoms, 75 k-points, 144-point k-mesh for the field's response in a reduced basis, spin-polarised): 4.1 min on 16 vCPUs (AMD EPYC).", "phonopy, phonon spectrum and thermal properties from given force constants (12 atoms): 3 s on 4 vCPUs (AMD EPYC).", "phonopy, phonon dispersion from given force constants (12 atoms): 1 s on 4 vCPUs (AMD EPYC).", "Together these used 47 vCPU-hours."]}}